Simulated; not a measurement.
{"formula": "Ti4MoIr5", "space_group": "P4/mmm", "property": "plasma frequency and Fermi velocity", "method": {"name": "r²SCAN", "program": "The DFT code and BoltzTraP2 26.3.1", "known_error": "In our tests on 28 metals, its plasma frequencies missed the measured ones by 13% in the median and were mostly too high, most of all in the magnets Fe and FeSn, at 1.7 and 2.6 times the measured."}, "notes": ["BoltzTraP2 interpolated the bands from 867 irreducible k-points. The sums over the Fermi surface are at 300 K, without spin–orbit coupling. The plasma frequency is Drude's, unscreened. All electrons are taken to have one mean free path λ, which isn't calculated. Correlations that make electrons heavier are left out."], "values": {"plasma_frequency_eV": 5.41, "rms_fermi_velocity_1e5_m_per_s": 4.52, "resistivity_times_mean_free_path_1e-16_ohm_m2": 8.64, "lowest_plasma_frequency_eV": 4.97, "highest_plasma_frequency_eV": 5.62, "resistivity_times_mean_free_path_along_best_axis_1e-16_ohm_m2": 7.71, "resistivity_times_mean_free_path_along_worst_axis_1e-16_ohm_m2": 11.4}, "structure": {"cell": {"a": 2.877, "c": 17.921}, "sites": [["Ti", "2g", 0, 0, 0.2041], ["Ti", "2g", 0, 0, 0.4014], ["Mo", "1a", 0, 0, 0], ["Ir", "1d", 0.5, 0.5, 0.5], ["Ir", "2h", 0.5, 0.5, 0.1048], ["Ir", "2h", 0.5, 0.5, 0.3033]], "relaxed_in": "r²SCAN", "starting_structure": "a calculated one from the Alexandria database"}, "ground_state": {"method": "r²SCAN", "program": "dft", "energy_above_hull_meV_per_atom": 93, "magnetic_order": "none"}, "notes_on_the_results": {"notes": ["The plasma frequency is 5.62 eV in the ab plane and 4.97 along c, with a root mean square of 5.41. On their own k-mesh, these sums have 0.81 states per eV and atom at the Fermi level.", "The resistivity times λ is 7.71 × 10⁻¹⁶ Ω m² in the ab plane and 11.4 along c, with a harmonic mean of 8.64."]}, "run_times": {"this_property": ["r²SCAN single point with band energies (10 atoms, 392 k-points, bands at 70 k-points): 34 s on 4 vCPUs (Intel Xeon).", "r²SCAN single point with band energies, 6 runs (10 atoms, 392 k-points): from 9 s (bands at 162 k-points) to 39 s (bands at 380 k-points) on 16 vCPUs, summing to 1.9 min.", "BoltzTraP2, band interpolation and Boltzmann transport, 4 runs (10 atoms, 16 bands): from 11 s (70 irreducible k-points) to 14 s (867 irreducible k-points) on 4 vCPUs (AMD EPYC), summing to 51 s.", "Together these used 37 vCPU-minutes."]}}